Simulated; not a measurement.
{"formula": "SmCoGe2", "space_group": "Cmcm", "property": "phonon spectrum", "method": {"name": "harmonic phonons by finite displacements in r²SCAN", "program": "Our DFT code for the forces and phonopy 4.13 for the interpolation, with our own scripts for the force constants and sums", "known_error": "In our tests on crystals that r²SCAN makes metals without moments, the entropy at 298 K was typically 2% from the measured one and at worst 13% too low (13 crystals), the highest optical frequency at Γ, without any longitudinal shift, typically 4% and at worst 14% (14), and the zone's boundary wasn't tested."}, "notes": ["The force constants are from frozen waves at 12 distinct wavevectors, on a superlattice that is at least 11 Å across.", "The electrons are smeared by 0.15 eV, which weakens any anomaly that comes from the Fermi surface.", "The sums over the modes are given whether or not the crystal survives to each temperature, and leave out anharmonicity, thermal expansion and the electrons' part.", "The sums also lack the part of the 4f electrons that are held in the core.", "The k-points can move a metal's low modes far: in our tests a denser mesh raised one by half in one metal, and made a large imaginary one real in another.", "An instability that the Fermi surface causes between the calculated wavevectors could be missed, as could a weak one to a uniform strain.", "The Debye temperature is that of a Debye spectrum with the same mean frequency, and can lie far from the usual one, which rests on the sound waves.", "The dispersion's lines are in the reciprocal axes of the conventional cell, and run from Γ up to the wave that doubles the primitive cell. A point with * is interpolated, which is least sure for the lowest branches, and can make a real mode imaginary.", "Wavevectors q are in the reciprocal axes of the conventional cell. After ≡ comes the shortest equivalent one.", "Our tests of these vibrations against measurement had no crystal with a partly filled 4f shell in the core.", "The remaining notes are on the crystal's structure and ground state.", "Sm is calculated as trivalent, with its 4f electrons held in the core, so their moment and levels are left out. Its PAW file is pslibrary's, regenerated with an added f projector that was set by agreement with VASP."], "caution": "The crystal's structure or ground state is in some doubt; see the notes after the results.", "values": {"has_imaginary_modes": false, "highest_frequency_cm-1": 310, "optical_frequencies_at_gamma_cm-1": [55, 84, 95, 95, 98, 98, 110, 128, 129, 139, 148, 176, 187, 190, 200, 230, 242, 270, 280, 297, 310], "frequencies_at_zone_boundary_cm-1": {"q = (1, 0, 0) ≡ (0, 1, 0)": [38, 48, 58, 58, 81, 85, 89, 93, 97, 108, 131, 132, 138, 141, 149, 177, 199, 220, 231, 243, 269, 280, 300, 302], "q = (0, 0, 1/2)": [70, 70, 94, 94, 97, 97, 106, 106, 110, 110, 119, 119, 160, 160, 180, 180, 210, 210, 239, 239, 256, 256, 299, 299], "q = (1, 0, 1/2) ≡ (0, 1, 1/2)": [71, 71, 93, 93, 102, 102, 103, 103, 103, 103, 121, 121, 172, 172, 173, 173, 209, 209, 239, 239, 256, 256, 299, 299], "q = (1/2, 1/2, 0)": [71, 74, 89, 92, 93, 107, 107, 108, 109, 114, 120, 127, 137, 171, 171, 198, 200, 214, 227, 228, 266, 266, 292, 303], "q = (1/2, 1/2, 1/2)": [84, 84, 88, 88, 96, 96, 118, 118, 127, 127, 135, 135, 166, 166, 173, 173, 215, 215, 217, 217, 231, 231, 299, 299]}, "dispersion_cm-1": {"(ζ, 0, 0)": {"ζ = 0": [0, 0, 0, 55, 84, 95, 95, 98, 98, 110, 128, 129, 139, 148, 176, 187, 190, 200, 230, 242, 270, 280, 297, 310], "ζ = 1/4*": [46, 48, 78, 79, 81, 101, 103, 103, 118, 120, 123, 132, 138, 141, 176, 189, 193, 200, 234, 249, 250, 278, 297, 306], "ζ = 1/2": [69, 75, 88, 92, 94, 105, 106, 109, 109, 115, 120, 128, 137, 168, 174, 197, 200, 215, 227, 228, 266, 266, 293, 303], "ζ = 3/4*": [63, 68, 68, 73, 81, 82, 99, 110, 115, 124, 133, 134, 142, 148, 149, 178, 199, 215, 232, 249, 254, 278, 295, 303], "ζ = 1": [38, 48, 58, 58, 81, 85, 89, 93, 97, 108, 131, 132, 138, 141, 149, 177, 199, 220, 231, 243, 269, 280, 300, 302]}, "(0, ζ, 0)": {"ζ = 0": [0, 0, 0, 55, 84, 95, 95, 98, 98, 110, 128, 129, 139, 148, 176, 187, 190, 200, 230, 242, 270, 280, 297, 310], "ζ = 1/4*": [13, 14, 25, 55, 81, 93, 93, 97, 101, 110, 129, 129, 139, 149, 173, 177, 200, 201, 231, 243, 270, 280, 297, 309], "ζ = 1/2": [24, 27, 49, 57, 74, 88, 91, 96, 105, 108, 129, 131, 140, 149, 158, 176, 200, 211, 231, 243, 270, 280, 298, 307], "ζ = 3/4*": [34, 40, 58, 65, 71, 83, 90, 94, 104, 107, 130, 132, 141, 144, 149, 177, 199, 218, 231, 243, 270, 280, 299, 304], "ζ = 1": [38, 48, 58, 58, 81, 85, 89, 93, 97, 108, 131, 132, 138, 141, 149, 177, 199, 220, 231, 243, 269, 280, 300, 302]}, "(0, 0, ζ)": {"ζ = 0": [0, 0, 0, 55, 84, 95, 95, 98, 98, 110, 128, 129, 139, 148, 176, 187, 190, 200, 230, 242, 270, 280, 297, 310], "ζ = 1/8*": [23, 31, 47, 62, 88, 93, 94, 97, 108, 116, 126, 129, 136, 146, 176, 188, 190, 199, 231, 242, 271, 274, 298, 309], "ζ = 1/4*": [42, 58, 77, 84, 89, 95, 95, 97, 119, 119, 119, 134, 140, 140, 174, 189, 194, 198, 235, 242, 261, 270, 300, 305], "ζ = 3/8*": [57, 80, 81, 91, 97, 99, 100, 103, 113, 114, 118, 131, 145, 158, 174, 190, 200, 205, 239, 244, 248, 265, 299, 301], "ζ = 1/2": [70, 70, 94, 94, 97, 97, 106, 106, 110, 110, 119, 119, 160, 160, 180, 180, 210, 210, 239, 239, 256, 256, 299, 299]}}, "density_of_states": {"bin_width_cm-1": 20, "percent_of_modes": [0, 1, 2, 7, 15, 14, 13, 5, 8, 6, 5, 7, 6, 3, 5, 4]}, "mean_frequency_cm-1": 160, "mean_frequency_by_element_cm-1": {"Sm": 103, "Co": 206, "Ge": 165}, "debye_temperature_of_the_mean_frequency_K": 307, "widest_gap_cm-1": 12, "branch_groups": [{"branches": 22, "range_cm-1": [0, 280], "kinetic_energy_percent": {"Ge": 51, "Sm": 27, "Co": 21}}, {"branches": 2, "range_cm-1": [292, 310], "kinetic_energy_percent": {"Co": 64, "Ge": 36}}], "zero_point_energy_meV_per_atom": 29.8, "vibrational_free_energy_meV_per_atom": {"50 K": 29, "100 K": 25, "200 K": 5, "298 K": -26, "600 K": -164, "1000 K": -406}, "vibrational_entropy_J_per_K_mol_atoms": {"50 K": 3.6, "100 K": 12.1, "200 K": 25.6, "298 K": 34.8, "600 K": 51.7, "1000 K": 64.3}, "isochoric_heat_capacity_J_per_K_mol_atoms": {"50 K": 7.9, "100 K": 16.4, "200 K": 22.0, "298 K": 23.5, "600 K": 24.6, "1000 K": 24.8}, "isochoric_specific_heat_at_298_K_J_per_g_K": 0.266, "mean_on_site_force_constant_N_per_m": {"Sm": 102, "Co": 169, "Ge": 135}, "rms_displacement_along_one_axis_at_298_K_Å": {"Sm": 0.078, "Co": 0.08, "Ge": 0.083}, "rms_displacement_along_one_axis_at_0_K_Å": {"Sm": 0.034, "Co": 0.042, "Ge": 0.041}, "rms_displacement_by_axis_at_298_K_Å": {"Sm": {"a": 0.079, "b": 0.075, "c": 0.081}, "Co": {"a": 0.085, "b": 0.074, "c": 0.081}, "Ge": {"a": 0.093, "b": 0.075, "c": 0.079}}}, "structure": {"cell": {"a": 4.194, "b": 16.468, "c": 4.171}, "sites": [["Sm", "4c", 0, 0.1091, 0.25], ["Co", "4c", 0, 0.3176, 0.25], ["Ge", "4c", 0, 0.4547, 0.25], ["Ge", "4c", 0, 0.7497, 0.25]], "relaxed_in": "r²SCAN", "starting_structure": "a calculated one from the Materials Project"}, "ground_state": {"method": "r²SCAN", "program": "our DFT code", "energy_above_hull_meV_per_atom": 0, "magnetic_order_without_4f_moments": "none"}, "notes_on_the_results": {"notes": ["The zone's boundary is listed only where a wave doubles the cell. The softest mode there has 48% of its kinetic energy on Ge, 37% on Sm and 15% on Co, and moves the atoms mostly along a. Ge moves furthest.", "The remaining notes are on the crystal's structure and ground state.", "Learned potentials relaxed some other structures of this formula and put them higher, and DFT didn't calculate them, so one may still be lower."]}, "run_times": {"this_property": ["Our DFT code, r²SCAN single point (8 atoms, 768 k-points): 51 s on 4 vCPUs (Intel Xeon).", "Our DFT code, r²SCAN single point, 73 runs: from 19 s (8 atoms, 768 k-points) to 12 min (32 atoms, 192 k-points) on 16 vCPUs, summing to 4.4 h.", "phonopy, phonon spectrum and thermal properties from given force constants (8 atoms): 1 s on 4 vCPUs (AMD EPYC).", "phonopy, phonon density of states from given force constants (8 atoms): 2 s on 4 vCPUs (AMD EPYC).", "phonopy, phonon dispersion from given force constants (8 atoms): 2 s on 4 vCPUs (AMD EPYC).", "Together these used 70 vCPU-hours."]}}